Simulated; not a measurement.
{"film": "amorphous In–Ga–Zn oxide (In:Ga:Zn = 10:1:1)", "defect": "an oxygen vacancy", "series": "Oxygen vacancies in amorphous In–Ga–Zn oxide (In:Ga:Zn = 10:1:1), from site to site", "method": "Plane-wave PAW DFT in our DFT code, at the one k-point (¼, ¼, ¼) and at the film's own fixed lattice. r²SCAN found the structures, with the middle of a smooth cutoff at 330 eV in the searches and then at 540 eV. HSE06, DD-PBE0 and HISS are single points at those structures, at 510 eV. DD-PBE0 has 1/ε∞ = 0.25 of exact exchange, by the film's calculated ε∞, and HISS is a double range-separated hybrid. An even number of electrons was relaxed without spin, and then tested for a lower magnetic state in r²SCAN, but in the hybrids only at saddles with a narrow gap. \"HSE06, relaxed\" is no single point, but has each structure converged again in HSE06. At each charge DFT relaxed starting structures about the site, and for a full shell that stayed there a learned potential proposed more. The lowest form at the site was taken, which needn't be the lowest in the cell. Where hops were searched, it then settled, step by step, into any lower minimum that it reaches with its electrons kept, either over less than 0.2 eV or, if that minimum is no hop away, by a way no higher than its lowest hop. Values are for the settled form unless they say otherwise. A vacancy lies at that O site of the perfect film which is left over when all O are matched to those by the least movement, so it can move while trapped electrons stay on some of the same metals. An ionised one often settles at another site, and its main level then includes that move. Annealing, which wasn't done, would let an ionised one find lower sites and the glass close up further about it, and so raise its levels. A formation energy has the Fermi level at the conduction edge, counts O from ½O₂ and H from ½H₂ at rest, and has Kumagai and Oba's correction for a charge's images. A level (q/q′) is the Fermi level at which those charges tie. Levels are counted from the same method's conduction edge in the perfect cell, with its atoms at rest, so a negative one is in the gap and a positive one in the band. That edge is at Γ, from a 2×2×2 mesh. Electrons that spread over more than a quarter of the atoms are the band's, and give no value. Atoms' shares and charges, lengths and harmonic wavenumbers are r²SCAN's. A free energy adds the ideal gas and three modes for each atom that comes or goes, and no other change in the film's vibrations or edges. To see whether the glass itself had relaxed, each full shell's form was undone, with any missing O put back in the best of up to 25 holes. A form one hop away wasn't, and may include such a gain. It's the end of one of the lowest few hops, and others may end lower. In, Ga and Zn count as bonded to O within 2.65, 2.35 and 2.5 Å, and to H within 2.45, 2.2 and 2.25. A bond to O is broken or made if it passes that by 0.15 Å on both sides. Coordinates are in Å from the O, the vacant site, the H or the middle of two H.", "film's_making": "The film is modelled by 7 cubic, periodic and stoichiometric cells of 177 atoms, with no surface and no hydrogen of their own. A learned potential cooled each from a melt, at 30 K/ps from 1,900 to 700 K, at no pressure. Most compositions were cooled more slowly, but those like this one then tend to crystallise. 1 more of this film's cells was dropped for beginning to crystallise. r²SCAN relaxed the cells to zero pressure, though a cube keeps a shear stress of about 1 GPa, and aged them: it put a vacancy (neutral, and +2) or a proton at each O, or a hydride beside each metal atom, relaxed, undid that and relaxed again, and kept any form that was over 0.04 eV lower with no O–O or metal–metal bond. A wider search can still find lower ones. A sputtered or ALD film isn't made so, and its structure may differ.", "known_errors": "At 34 sites r²SCAN's search was repeated with twice the effort and another seed. Of their 60 forms, 49 kept their energy within 0.05 eV. Seven came out lower, by up to 0.4 eV (about 30% of r²SCAN's gap), and four higher, by up to 0.75. Forms in five compositions were relaxed again in cells eight times as large, in r²SCAN at the lower cutoff and with no new search. Some bare vacancies then gave their electrons to the band, and fell by 0.4 to 1.5 eV (30% of r²SCAN's gap or more), so the small cell can hold forms that a film wouldn't. They were all three neutral ones whose filled level lay within 0.3 eV of the conduction edge, three of 13 from there to 0.7, and seven of nine at +1 within 0.6, but none of 13 deeper forms. With electrons kept at the defect, 39 levels moved by 0.05 eV (root mean square; 4% of that gap), and 81 formation energies by 0.06, but 20 others, in which more than five atoms move over 0.5 Å, by 0.18 (15%). At the same structures, 16 r²SCAN levels differed in VASP by 0.04 eV, and 40 formation energies by 0.07 (root mean squares; 3 and 5% of the gap). From each method's conduction edge, 29 levels lay on average 0.57 eV higher in r²SCAN than in the RPA with G₀W₀'s edge, and 0.40 higher in HSE06 (19 and 14% of G₀W₀'s gap). DD-PBE0's and HISS's differed from the RPA's by 2 and 5% of it (root mean squares), though their gaps are 17% wider. Where the ionised vacancy barely stays at its site, how far it settles depends on the search. ", "lab_check": "We found no measured thermodynamic level or formation energy of this defect in an amorphous film, so those and their trends with composition are unchecked. In crystalline ZnO, each method makes the vacancy deep, with no stable +1 charge, as is observed. Its filled level's depth there was 32% (1.0 eV) less than its absorption peak's energy in HSE06, which misses our bar of 0.8 eV, and 9 to 11% less in DD-PBE0 and HISS. With no bar set, 53 neutral vacancies' filled levels in amorphous InGaZnO₄ were compared with the mean optical depths of states in two sorts of transistor, which were put down to vacancies only by comparison with DFT. On average HSE06's were 17 and 31% too shallow, DD-PBE0's 36 and 13% too deep, and HISS's within 15%. HSE06's gap of amorphous InGaZnO₄ is 21% under measured ones, and DD-PBE0's and HISS's are 8 to 9% over.", "cell": {"atoms": "In60 Ga6 Zn6 O105", "side_Å": 13.35, "film's_density_g/cm³": 6.57}, "site": "cell 5, site 167 (In3Zn), an O that was chosen at random, apart from its cell's others", "that_O_in_the_perfect_film": {"its_metals_(and_how_many_O_each_has)": "Zn at 2.03 Å (4 O), In at 2.13 Å (5 O), In at 2.16 Å (5 O), In at 2.37 Å (5 O)", "Bader_charge_e": -1.27, "electron's_potential_energy_over_the_mean_at_O_eV": -0.37, "atoms_within_3.5_Å_xyz": "O 0.00 0.00 0.00; Zn 1.71 -0.11 1.08; In -0.01 -1.13 -1.81; In -1.24 1.76 -0.07; In -1.20 -1.53 1.35; O -0.59 -2.63 -0.32; O -2.78 0.72 -1.11; O 1.15 0.71 2.81; O 2.49 -1.90 0.61; O -1.43 2.11 1.94; O 0.51 3.13 -0.59; O -2.92 -0.56 1.34; O 0.37 -2.13 2.58; O 3.15 1.14 0.82; O 1.93 -1.55 -2.43"}, "cell's_gap_eV": {"r²SCAN": 0.99, "HSE06": 2.01, "DD-PBE0": 2.7, "HISS": 2.91, "HSE06, relaxed": 2.12}, "calculated_static_permittivity_in_the_correction": 14.6, "charges": [{"charge": "+2", "starting_structures": "29, of which 1 went to another place or bonding", "has_settled_at_another_O_site": {"its_metals_(and_how_many_O_each_has)": "Zn at 1.90 Å (5 O), In at 2.13 Å (5 O), In at 2.14 Å (6 O)", "Bader_charge_e": -1.27, "electron's_potential_energy_over_the_mean_at_O_eV": 0.57}, "from_the_chosen_site_Å": 3.08, "film's_change": {"furthest_move": "O by 3.18 Å", "move_over_0.5_Å": "12 O and 4 In", "bonds_broken": "7 In–O, 1 Ga–O and 1 Zn–O", "bonds_made": "8 In–O and 2 Zn–O"}, "atoms_within_3.5_Å_xyz": "Zn 0.13 0.67 -1.56; O 0.50 2.02 0.19; O 0.40 -0.55 2.08; In -1.89 -1.52 -0.53; In 1.87 0.94 1.50; O -1.09 -0.73 -2.35; O 1.51 -0.90 -2.07; O 2.94 -0.77 0.89; O -1.56 1.85 -2.06; O -1.59 1.39 2.60; O -2.44 -1.88 1.47; O 1.35 1.83 -2.55; O -3.38 0.02 -0.56; In -1.10 2.97 1.31; O -0.67 -3.23 -1.08", "formation_energy_eV": {"r²SCAN": 1.38, "HSE06": 1.41, "DD-PBE0": 2.03, "HISS": 2.43, "HSE06, relaxed": 1.48}, "of_which_the_images'_correction_in_r²SCAN_eV": 0.27, "formation_energy_at_the_chosen_site,_before_it_settles_eV": {"r²SCAN": 2.46, "HSE06": 2.41, "DD-PBE0": 3.03, "HISS": 3.33, "HSE06, relaxed": 2.47}}, {"charge": "+1", "starting_structures": "3, of which 2 gave electrons to the conduction band", "trapped_electrons": {"of_the_highest_filled_level": "In with 3 O has 30% (and gains 0.49 e), In with 4 O has 7% (and gains 0.19 e)", "closest_of_those_metals": "In–In at 3.20 Å, against 3.60 in the perfect film"}, "film's_change": {"furthest_move": "In by 1.00 Å", "move_over_0.5_Å": "2 In, 1 Zn and 1 O", "bonds_broken": "2 In–O", "bonds_made": "2 In–O"}, "trapped_electrons'_Kohn–Sham_level_eV": {"r²SCAN": -0.76, "HSE06": -1.32, "DD-PBE0": -1.98, "HISS": -1.94, "HSE06, relaxed": -1.34}, "formation_energy_eV": {"r²SCAN": 3.57, "HSE06": 3.61, "DD-PBE0": 3.94, "HISS": 4.46, "HSE06, relaxed": 3.66}, "of_which_the_images'_correction_in_r²SCAN_eV": 0.09}, {"charge": "0", "starting_structures": "35, of which 9 gave electrons to the conduction band", "trapped_electrons": {"of_the_highest_filled_level": "In with 3 O has 22% (and gains 0.74 e), In with 4 O has 10% (and gains 0.38 e)", "closest_of_those_metals": "In–In at 2.85 Å, against 3.60 in the perfect film"}, "film's_change": {"furthest_move": "In by 1.16 Å", "move_over_0.5_Å": "3 In, 1 O and 1 Zn", "bonds_broken": "2 In–O", "bonds_made": "3 In–O"}, "atoms_within_3.5_Å_xyz": "In 0.29 -0.02 -2.03; In -1.19 1.65 -0.27; Zn 2.08 -0.22 1.56; O -0.60 -2.55 0.07; O -1.20 1.56 1.79; In -1.38 -1.74 1.82; O 2.52 -1.87 0.67; O -2.93 0.80 -1.19; O -3.02 -0.76 1.26; O 0.61 3.25 -0.64; O 1.90 -1.37 -2.43; O 1.33 0.70 3.07; O 3.13 1.18 0.83; O 0.45 -2.09 2.73", "trapped_electrons'_Kohn–Sham_level_eV": {"r²SCAN": -0.68, "HSE06": -1.29, "DD-PBE0": -1.95, "HISS": -1.87, "HSE06, relaxed": -1.4}, "formation_energy_eV": {"r²SCAN": 3.16, "HSE06": 2.93, "DD-PBE0": 2.94, "HISS": 3.34, "HSE06, relaxed": 2.93}, "a_lower_form_one_hop_away": {"hop": "the vacancy moves", "barrier_in_r²SCAN_eV": 1.21, "formation_energy_eV": {"r²SCAN": 3.03, "HSE06": 2.77, "DD-PBE0": 2.78, "HISS": 3.18, "HSE06, relaxed": 2.75}}}], "level_(+2/0)_from_the_conduction_edge_eV": {"r²SCAN": 0.89, "HSE06": 0.76, "DD-PBE0": 0.46, "HISS": 0.46, "HSE06, relaxed": 0.72}, "that_level_with_the_lower_forms_one_hop_away_eV": {"r²SCAN": 0.82, "HSE06": 0.68, "DD-PBE0": 0.38, "HISS": 0.38, "HSE06, relaxed": 0.63}, "stable_charge_at_the_conduction_edge,_before_any_hop": {"r²SCAN": "+2", "HSE06": "+2", "DD-PBE0": "+2", "HISS": "+2", "HSE06, relaxed": "+2"}, "those_methods_agree_on_it": true, "levels_with_every_charge_at_the_chosen_site_eV": {"(+2/0)": {"r²SCAN": 0.35, "HSE06": 0.26, "DD-PBE0": -0.04, "HISS": 0.01, "HSE06, relaxed": 0.23}, "(+2/+1)": {"r²SCAN": 1.12, "HSE06": 1.21, "DD-PBE0": 0.91, "HISS": 1.13, "HSE06, relaxed": 1.2}, "(+1/0)": {"r²SCAN": -0.41, "HSE06": -0.69, "DD-PBE0": -0.99, "HISS": -1.12, "HSE06, relaxed": -0.74}}, "correlation_energy_U_there,_the_second_electron's_level_less_the_first's_eV": {"r²SCAN": -1.53, "HSE06": -1.89, "DD-PBE0": -1.9, "HISS": -2.25, "HSE06, relaxed": -1.94}, "notes": ["At charge +2, it settled further once its search was pooled with another in this cell."], "note_on_the_runs": "A run of rough relaxations has up to four, with the time of all and the steps of the longest.", "run_times": ["rough r²SCAN relaxations of a search, in our DFT code, 32 runs (176 to 177 atoms): 34 to 641 s each on 8 vCPUs (AMD EPYC, Intel Xeon).", "relaxations with a learned potential, and not DFT, 2 runs (176 atoms): 7 to 8 s each on one shared H100.", "rough r²SCAN relaxations of a search, in our DFT code, 24 runs (176 to 177 atoms): 114 to 1,296 s each on 4 vCPUs (AMD EPYC, AMD EPYC 9755, Intel Xeon).", "r²SCAN relaxation and single point, in our DFT code, 6 runs (176 to 177 atoms): 196 to 626 s each on 8 vCPUs (AMD EPYC, Intel Xeon).", "single points in HSE06, DD-PBE0, HISS, with the search for lower states, in our DFT code, 3 runs (176 atoms): 40 to 176 s each on one H100.", "HSE06 relaxation and single point, in our DFT code, 3 runs (176 atoms): 24 to 77 s each on one H100.", "single points in HSE06, DD-PBE0, HISS, with the search for lower states, in our DFT code (176 atoms): 1,326 s on 16 vCPUs (AMD EPYC).", "HSE06 relaxation and single point, in our DFT code (176 atoms): 994 s on 16 vCPUs (Intel Xeon).", "the molecule O₂ in each method, in our DFT code (2 atoms): 82 s on one H200.", "r²SCAN force constants by finite differences, in our DFT code (177 atoms): 304 s on 8 vCPUs (Intel Xeon).", "r²SCAN relaxation and single point, in our DFT code (177 atoms): 12 s on one H200.", "single points in HSE06, DD-PBE0, HISS, with the search for lower states, in our DFT code (177 atoms): 42 s on one H200.", "HSE06 relaxation and single point, in our DFT code (177 atoms): 22 s on one H200.", "single points in r²SCAN, HSE06, DD-PBE0, HISS, with the search for lower states, in our DFT code (177 atoms): 136 s on one H200.", "single points in HSE06, with the search for lower states, in our DFT code (177 atoms): 42 s on one H200."]}